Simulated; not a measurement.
{"material": "amorphous Al₈₅Si₁₅ oxide", "family": "optical oxide films and glasses", "design": {"base": "Al", "second": "Si", "second_percent": 15, "third": null, "third_percent": 0, "fourth": null, "fourth_percent": 0}, "nominal_atomic_percent": {"Al": 33.01, "O": 61.17, "Si": 5.83}, "method": "One cell of this glass, which learned potentials quenched from the melt and DFT then relaxed. One cell's values scatter about the glass's. Springs kept the hot anions from pairing. So fast a quench leaves more disorder than a real glass has, and the composition may really crystallise or unmix. VASP then calculated the cells in r²SCAN+rVV10 at one k-point, without spin. A cell counts as relaxed if no force is over 0.15 eV/Å. A learned potential proposes how the ions follow a strain or a field, and directions in which it slides are pinned. That can leave one cell's modulus a fifth too high. The moduli are Voigt's averages, an upper bound. Neighbours are counted within 1.32 times the cation's usual distance to its three nearest anions, and their means are over the cations. The mean bond length averages each kind of bond's median. The formation energy is from the elements' crystals and molecules, whose runs had their own cutoff and k-meshes, with no correction. The electrons' responses are plain r²SCAN's. The spectrum is of independent electrons on a finer mesh, with the empty bands raised by HSE06's shift. Tauc's line is fitted where α is 30,000 to 200,000 per cm, and no gap is given where it ends well below the cells' lowest transitions. The index is at 633 nm, from ε∞ in a finite field, with that spectrum's dispersion.", "check_against_measurements": {"summary": "Against measurements on dense films and bulk glasses of oxides and oxynitrides, this method's mean error, and its root-mean-square error in a change, were: density 1% low and 5% (45 cases); Young's modulus 18% low and 21% (29 cases); index 1% high and 3% (34 cases); dielectric constant κ 3% low and 37% (76 cases); Tauc gap 13% low and 23% (31 cases, and 1 with no value). Over amorphous materials of all sorts, they were 1% high and 2% for 50 bond lengths, and 1% high and 13% for 53 coordination numbers. No formation energy or thermal conductivity was compared.", "properties": {"density": {"bar": "met", "least_change_taken_as_resolved": "12%"}, "Young's modulus": {"bar": "missed, with an error in a change of 21% (23% among films), against a bar of 11% and 64% for predicting no change", "least_change_taken_as_resolved": "26%"}, "refractive index": {"bar": "missed, with an error in a change of 4.1% among films, against a bar of 3.5% and 19% for predicting no change", "least_change_taken_as_resolved": "7%"}, "dielectric constant κ": {"bar": "missed, with an error in a change of 37% (45% among films), against a bar of 15% and 90% for predicting no change", "least_change_taken_as_resolved": "57%"}, "Tauc gap": {"bar": "missed, with an error in a change of 23%, against a bar of 9% and 39% for predicting no change", "least_change_taken_as_resolved": "26%"}, "mean bond length": {"bar": "missed, with an error in a change of 2.7% among films, against a bar of 2% and 22% for predicting no change", "least_change_taken_as_resolved": "4%"}, "mean coordination number": {"bar": "missed, with an error in a change of 13% (15% among films), against a bar of 10% and 69% for predicting no change", "least_change_taken_as_resolved": "17%"}}}, "atoms_in_the_cell": {"Al": 34, "O": 63, "Si": 6}, "density_g_per_cm3": 2.978, "youngs_modulus_gpa": 127.339, "mean_coordination": 4.425, "mean_bond_length_angstrom": 1.787, "formation_energy_ev_per_atom": -3.156, "bulk_modulus_gpa": 102.893, "shear_modulus_gpa": 49.214, "failures": [], "structure_from_the_learned_potential": {"cubic_cell_side_angstrom": 10.544, "positions_angstrom": {"Al": [[3.383, 6.253, 8.163], [5.995, 0.267, 9.334], [4.999, 1.279, 3.125], [6.868, 5.054, 4.133], [7.552, 6.626, 1.257], [4.019, 4.75, 6.034], [0.403, 5.71, 8.503], [10.525, 6.091, 0.921], [7.45, 9.49, 6.939], [9.85, 1.494, 0.8], [8.107, 5.162, 9.545], [9.876, 2.365, 8.825], [1.803, 3.426, 9.533], [8.837, 7.461, 3.292], [3.691, 7.211, 4.765], [8.769, 4.029, 2.003], [2.125, 8.421, 2.189], [1.389, 2.776, 6.76], [9.436, 9.935, 8.736], [7.151, 3.352, 7.736], [3.242, 0.591, 8.107], [6.781, 2.31, 0.507], [3.821, 8.694, 10.064], [2.812, 6.157, 0.482], [7.415, 9.994, 1.79], [10.333, 0.576, 5.931], [1.962, 0.814, 2.245], [0.806, 8.391, 4.927], [3.238, 1.599, 5.19], [5.728, 1.117, 6.283], [9.825, 5.715, 5.593], [6.288, 9.223, 4.124], [10.124, 0.263, 3.172], [4.608, 3.018, 8.723]], "O": [[2.933, 3.316, 5.821], [10.17, 7.094, 4.441], [2.374, 2.112, 8.264], [7.899, 8.93, 3.413], [6.825, 0.526, 0.301], [6.252, 3.086, 9.561], [8.608, 3.543, 8.813], [7.04, 6.671, 9.953], [9.361, 0.853, 9.665], [5.135, 1.872, 4.74], [8.4, 2.511, 1.188], [1.669, 5.12, 10.189], [5.606, 4.385, 3.145], [9.176, 10.049, 6.976], [8.056, 5.804, 5.42], [10.209, 4.0, 5.343], [1.379, 8.815, 6.52], [7.866, 2.901, 6.17], [3.414, 8.931, 1.139], [3.993, 4.627, 7.934], [3.971, 0.552, 6.52], [6.918, 7.741, 6.863], [10.37, 1.85, 7.248], [3.244, 0.978, 3.453], [10.441, 9.838, 4.616], [5.55, 2.712, 7.212], [5.485, 9.047, 9.493], [9.264, 7.237, 1.571], [7.438, 6.343, 3.025], [0.995, 4.099, 8.002], [3.83, 6.947, 9.735], [6.992, 8.442, 0.974], [5.248, 2.232, 1.545], [2.803, 1.374, 0.858], [1.111, 9.825, 2.365], [1.744, 6.969, 8.375], [7.734, 4.896, 0.81], [10.292, 4.753, 1.983], [5.777, 5.341, 5.696], [3.596, 3.462, 10.206], [7.957, 9.011, 8.985], [1.498, 1.286, 5.645], [3.547, 5.455, 4.286], [3.567, 6.607, 6.452], [5.101, 8.023, 4.299], [9.056, 0.069, 1.777], [9.426, 1.495, 4.573], [4.497, 1.113, 9.21], [8.152, 3.748, 3.704], [2.837, 9.418, 8.67], [6.602, 10.192, 5.531], [0.389, 1.626, 2.274], [1.471, 7.067, 1.246], [6.679, 0.384, 7.764], [3.227, 3.588, 2.313], [10.111, 6.325, 7.129], [2.269, 7.981, 3.971], [9.749, 5.875, 9.81], [0.385, 2.615, 10.239], [7.135, 5.211, 7.891], [0.317, 9.051, 9.034], [3.992, 5.97, 1.722], [6.016, 10.454, 2.826]], "Si": [[6.945, 6.168, 6.581], [8.949, 3.004, 4.99], [1.476, 8.557, 8.081], [4.115, 4.863, 2.87], [3.708, 2.66, 1.066], [6.886, 8.257, 9.895]]}}, "structure_relaxed_by_dft": {"cubic_cell_side_angstrom": 10.529, "positions_angstrom": {"Al": [[3.386, 6.245, 8.151], [5.987, 0.278, 9.322], [4.995, 1.284, 3.122], [6.861, 5.039, 4.128], [7.527, 6.616, 1.259], [4.016, 4.735, 6.029], [0.412, 5.702, 8.498], [10.508, 6.094, 0.917], [7.438, 9.481, 6.931], [9.837, 1.488, 0.799], [8.094, 5.154, 9.534], [9.866, 2.36, 8.809], [1.8, 3.422, 9.51], [8.827, 7.45, 3.287], [3.687, 7.197, 4.759], [8.763, 4.022, 2.002], [2.129, 8.409, 2.189], [1.378, 2.772, 6.74], [9.419, 9.919, 8.728], [7.141, 3.342, 7.734], [3.234, 0.592, 8.088], [6.774, 2.314, 0.513], [3.817, 8.69, 10.053], [2.807, 6.147, 0.475], [7.401, 9.982, 1.783], [10.32, 0.56, 5.926], [1.956, 0.807, 2.241], [0.807, 8.377, 4.922], [3.233, 1.595, 5.181], [5.728, 1.127, 6.273], [9.826, 5.707, 5.583], [6.28, 9.214, 4.119], [10.101, 0.259, 3.173], [4.601, 3.015, 8.713]], "O": [[2.92, 3.314, 5.807], [10.159, 7.081, 4.431], [2.371, 2.114, 8.246], [7.885, 8.915, 3.407], [6.809, 0.53, 0.303], [6.244, 3.083, 9.549], [8.599, 3.536, 8.809], [7.02, 6.658, 9.937], [9.342, 0.853, 9.651], [5.128, 1.883, 4.734], [8.389, 2.507, 1.192], [1.666, 5.122, 10.15], [5.599, 4.366, 3.142], [9.164, 10.027, 6.965], [8.054, 5.783, 5.414], [10.203, 3.985, 5.344], [1.379, 8.822, 6.512], [7.854, 2.886, 6.169], [3.416, 8.93, 1.146], [3.988, 4.617, 7.926], [3.974, 0.554, 6.509], [6.909, 7.735, 6.85], [10.354, 1.837, 7.235], [3.242, 0.975, 3.445], [10.417, 9.814, 4.611], [5.54, 2.717, 7.2], [5.472, 9.045, 9.475], [9.242, 7.227, 1.566], [7.427, 6.331, 3.027], [0.975, 4.087, 7.982], [3.826, 6.944, 9.722], [6.973, 8.43, 0.974], [5.238, 2.23, 1.544], [2.789, 1.365, 0.849], [1.106, 9.804, 2.372], [1.747, 6.962, 8.36], [7.725, 4.887, 0.81], [10.286, 4.75, 1.974], [5.774, 5.321, 5.688], [3.588, 3.46, 10.192], [7.941, 8.997, 8.969], [1.498, 1.273, 5.635], [3.544, 5.445, 4.284], [3.565, 6.595, 6.442], [5.096, 8.011, 4.294], [9.039, 0.07, 1.772], [9.413, 1.485, 4.565], [4.488, 1.119, 9.192], [8.146, 3.738, 3.699], [2.836, 9.409, 8.659], [6.589, 10.185, 5.524], [0.387, 1.624, 2.275], [1.47, 7.06, 1.241], [6.677, 0.398, 7.755], [3.211, 3.582, 2.311], [10.116, 6.327, 7.116], [2.266, 7.96, 3.966], [9.734, 5.879, 9.79], [0.388, 2.604, 10.223], [7.132, 5.202, 7.882], [0.316, 9.039, 9.033], [3.986, 5.961, 1.715], [6.012, 10.447, 2.825]], "Si": [[6.938, 6.157, 6.572], [8.938, 2.993, 4.987], [1.474, 8.548, 8.071], [4.108, 4.852, 2.866], [3.694, 2.652, 1.064], [6.866, 8.246, 9.879]]}}, "run_times": ["melt and quench on the learned potential PET-MAD-S 1.6 (with VASP's single points, to correct its pressure), 6 runs (103 atoms): 5,962 to 10,092 s each on 4 vCPUs (AMD EPYC).", "r²SCAN+rVV10 relaxation in VASP, 6 runs (103 atoms): 171 to 419 s each on 16 vCPUs (AMD EPYC, Intel Xeon).", "r²SCAN response to a field in VASP, 4 runs (103 atoms): 480 to 955 s each on 16 vCPUs (AMD EPYC, Intel Xeon).", "r²SCAN+rVV10 force constants in VASP, 4 runs (103 atoms): 347 to 549 s each on 16 vCPUs (AMD EPYC, Intel Xeon).", "r²SCAN+rVV10 elastic constants in VASP, 6 runs (103 atoms): 392 to 1,316 s each on 16 vCPUs (AMD EPYC, Intel Xeon).", "HSE06 levels in VASP, 4 runs (103 atoms): 122 to 162 s each on 16 vCPUs (AMD EPYC).", "r²SCAN optical spectrum in VASP, 4 runs (103 atoms): 324 to 631 s each on 16 vCPUs (AMD EPYC).", "r²SCAN response to a field in VASP (again, by damped steps, as the Born charges had missed their sum rule) (103 atoms): 1,265 s on 16 vCPUs (AMD EPYC)."]}